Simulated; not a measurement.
{"formula": "Ba2GdInSe5", "space_group": "Cmc2_1", "property": "the band gap in LAK, TASK, mTASK or HLE17, semilocal stand-ins for a hybrid", "method": {"name": "a meta-GGA made for gaps, starting from the crystal as relaxed in r²SCAN+rVV10", "program": "VASP 6.6.1", "settings": {"functional": "mTASK"}, "in_general": "Each meta-GGA is self-consistent on the ground state's structure and magnetic order, without spin–orbit coupling. Against measured gaps, our mean signed errors for s–p semiconductors and for insulators over 4.5 eV were: TASK +0.1 and −0.5 eV, mTASK +0.4 and +0.5, LAK −0.2 and −2.4, HLE17 −0.3 and −1.7, and r²SCAN −0.6 and −2.5. All were low for oxides with empty d shells, and TASK averaged −0.7 in oxides and fluorides. VASP gives the levels, and our own scripts find the band edges. Any check in GPAW calls Libxc through a wrapper of our own for LAK and HLE17, and makes some of its PAW files afresh."}, "values": {"band_gap_in_mTASK_in_eV": null, "excess_of_the_least_direct_gap_over_the_band_gap_in_mTASK_in_eV": null}, "structure": {"cell": {"a": 4.289, "b": 18.856, "c": 13.31}, "sites": [["Ba", "4a", 0, 0.1169, 0], ["Ba", "4a", 0, 0.1318, 0.3677], ["Gd", "4a", 0, 0.2106, 0.6645], ["In", "4a", 0, 0.4483, 0.2447], ["Se", "4a", 0, 0.049, 0.6316], ["Se", "4a", 0, 0.291, 0.0228], ["Se", "4a", 0, 0.3136, 0.3144], ["Se", "4a", 0, 0.3576, 0.6813], ["Se", "4a", 0, 0.4949, 0.9164]], "relaxed_in": "r²SCAN+rVV10", "starting_structure": "a measured one from the Crystallography Open Database"}, "notes_on_the_results": {"notes": ["Band gap in mTASK, by VASP, on the structure and in the magnetic order that r²SCAN+rVV10 gave: not settled, since the electrons did not reach self-consistency. VASP's last run ended with a residual of 0.0284 in the density, where under 0.02 is needed."]}, "run_times": {"this_calculation": ["VASP, mTASK ground state and band-edge search, including its r²SCAN start, with its SCF unconverged (36 atoms, 12 k-points, spin-polarised): 5.2 h on 60 vCPUs (Intel Xeon)."]}}